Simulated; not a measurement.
{"formula": "K3HPo", "space_group": "Pm-3m", "property": "Bader charges", "method": {"name": "r²SCAN+rVV10, with Bader's analysis of the density", "program": "our DFT code", "known_error": "In our tests on over 100 crystals, our DFT code's and VASP's mean charges of an element differed by 0.01 e in the median, and by about 0.3 e at most, in perchlorates, where our DFT code's match a calculation with all the electrons."}, "notes": ["A Bader charge is not an oxidation state: in a salt it's usually smaller, and in an alloy it also counts how the atoms share the space.", "Our own script averages the atoms' charges, and gives any maximum of the density on a bond between two like atoms of a non-metal or metalloid to those atoms.", "The values leave out spin–orbit coupling.", "The remaining notes are on the crystal's structure and ground state.", "Nearly all the compounds of Po from which the hull is built are copies of like elements' compounds, so a missing competing phase is likelier than usual.", "Without spin–orbit coupling, the gap in r²SCAN+rVV10 of a compound of Pb, Bi or Po can be far wider than the real one, as it is in PbTe and Bi₂Te₃.", "With spin–orbit coupling a gap in r²SCAN+rVV10 is usually too narrow, so it needn't be nearer the real one than the gap without."], "values": {"mean_charges_e": {"K": 0.76, "H": -0.77, "Po": -1.52}, "mean_basin_volumes_Å3": {"K": 23.2, "H": 16.6, "Po": 69.2}}, "structure": {"cell": {"a": 5.375}, "sites": [["K", "3c", 0, 0.5, 0.5], ["H", "1b", 0.5, 0.5, 0.5], ["Po", "1a", 0, 0, 0]], "relaxed_in": "r²SCAN+rVV10", "starting_structure": "a guess, made by putting other elements into another crystal's structure, with its cell estimated from like compounds, by learned potentials and a fit to DFT's volumes"}, "ground_state": {"method": "r²SCAN+rVV10", "program": "our DFT code", "energy_above_hull_meV_per_atom": 0, "magnetic_order": "none"}, "run_times": {"this_property": ["Our DFT code, r²SCAN+rVV10 single point with Bader charges (5 atoms, 256 k-points): 9 s on 4 vCPUs (Intel Xeon)."]}}